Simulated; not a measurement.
{"formula": "YCo6Zn6", "space_group": "Immm", "property": "plasma frequency and Fermi velocity", "method": {"name": "r²SCAN", "program": "The DFT code and BoltzTraP2 26.3.1", "known_error": "In our tests on 28 metals, its plasma frequencies missed the measured ones by 13% in the median and were mostly too high, most of all in the magnets Fe and FeSn, at 1.7 and 2.6 times the measured."}, "notes": ["BoltzTraP2 interpolated the bands from 4508 irreducible k-points. The sums over the Fermi surface are at 300 K, without spin–orbit coupling. The plasma frequency is Drude's, unscreened. All electrons are taken to have one mean free path λ, which isn't calculated. Correlations that make electrons heavier are left out.", "These are the figures of the magnetic order that is given, and can change much with that order.", "The remaining notes are on the crystal's structure and ground state.", "r²SCAN puts the magnetic metals Cr, Fe and Co too low in energy beside many of their compounds, so one that has been made can seem unstable, most of all where that element is among its competing phases.", "r²SCAN can give a metal moments that are too large, or that the real one lacks, and can choose the wrong order."], "structure": {"cell": {"a": 4.86, "b": 8.466, "c": 8.541}, "sites": [["Y", "2a", 0, 0, 0], ["Co", "4j", 0.5, 0, 0.2385], ["Co", "8k", 0.25, 0.25, 0.25], ["Zn", "4g", 0, 0.35, 0], ["Zn", "4h", 0, 0.2963, 0.5], ["Zn", "4i", 0, 0, 0.3365]], "relaxed_in": "r²SCAN", "starting_structure": "a calculated one from the Alexandria database"}, "values": {"plasma_frequency_eV": 4.02, "rms_fermi_velocity_1e5_m_per_s": 5.48, "resistivity_times_mean_free_path_1e-16_ohm_m2": 19.0, "lowest_plasma_frequency_eV": 3.33, "highest_plasma_frequency_eV": 5.09, "resistivity_times_mean_free_path_along_best_axis_1e-16_ohm_m2": 13.4, "resistivity_times_mean_free_path_along_worst_axis_1e-16_ohm_m2": 24.3, "spin_polarisation_of_current_percent": 77}, "ground_state": {"method": "r²SCAN", "program": "dft", "energy_above_hull_meV_per_atom": 22, "magnetic_order": "ferromagnetic"}, "notes_on_the_results": {"notes": ["The plasma frequency is 5.09 eV along c, 3.38 along a and 3.33 along b, with a root mean square of 4.02.", "The resistivity times λ is 13.4 × 10⁻¹⁶ Ω m² along c, 23.9 along a and 24.3 along b, with a harmonic mean of 19.0.", "The mean plasma frequency is 3.78 eV for the majority spin and 1.35 eV for the minority spin, which add in squares. In these sums the two spins have 0.18 and 0.09 states per eV and atom, with root-mean-square velocities of 6.35 and 3.18 × 10⁵ m/s. With one relaxation time, the current's spin polarisation is 77%, in favour of the majority spin."]}, "run_times": {"this_property": ["r²SCAN single point with band energies, 21 runs (13 atoms, 600 k-points, spin-polarised): from 33 s (bands at 200 k-points) to 64 s (bands at 451 k-points) on 16 vCPUs, summing to 18 min.", "BoltzTraP2, band interpolation and Boltzmann transport, 4 runs (13 atoms): from 10 s (16 bands, 89 irreducible k-points) to 24 s (16 bands, 1,408 irreducible k-points) on 4 vCPUs (Intel Xeon), summing to 60 s.", "BoltzTraP2, band interpolation and Boltzmann transport (13 atoms, 16 bands, 4,508 irreducible k-points): 77 s on 32 vCPUs (AMD EPYC).", "Together these used 5.6 vCPU-hours."]}}